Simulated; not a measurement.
{"formula": "Co3Zn2Ge2", "space_group": "R-3m", "property": "magnetic ground state among collinear orders", "method": {"name": "r²SCAN", "program": "dft", "known_error": "On metals of V to Ni other than oxides and halides in our tests, it told rightly whether a magnet has a net moment or is an antiferromagnet in 82 of 96, made strong magnets' net moments 14% too large on average, and gave moments to 13 of 22 that have no magnetic order. Its competing phases and elements may have used any of our builds. Put on one zero, their energies agreed within 0.13 meV per atom in nine of ten, but about one magnetic run in fifty ended in another state."}, "notes": ["The moments are spins alone, and a site's is that within a sphere whose radius is about 0.4 of its atom's shortest bond.", "A label such as Co1 counts that element's sites, in the structure's order.", "r²SCAN puts the magnetic metals Cr, Fe and Co too low in energy beside many of their compounds, so one that has been made can seem unstable, most of all where that element is among its competing phases.", "Plain r²SCAN's moments in the antiferromagnetic metals that we tested were about right where the measured ones are large, but 1 to 2 μB too high where those are about 2 μB or less. Plain r²SCAN also gives moments, small or large, to many metals that have no magnetic order."], "caution": "Some of these results are doubtful; see the notes after them.", "values": {"magnetic_order": "antiferromagnetic", "kind_of_order_is_decided_in_this_method": false, "net_moment_μB_per_formula_unit": 0.0, "site_moments_μB": {"Co1": [0.61, -0.61], "Co2": [0.21, -0.21]}, "list_of_orders": [{"order": "the ground state's order (spins opposed in 2/3 of the Co1–Co2 pairs at 2.67 Å, 2/3 of the Co1–Co1 pairs at 3.97 Å, 1/3 of the Co2–Co2 pairs at 4.39 Å, 1/3 of the Co1–Co1 pairs at 6.86 Å and 2/3 at 6.88 Å)", "energy_meV_per_magnetic_atom": -2.1}, {"order": "spins opposed in 2/3 of the Co1–Co2 pairs at 2.67 Å, 2/3 of the Co1–Co1 pairs at 3.97 Å, 2/3 of the Co2–Co2 pairs at 4.39 Å, 2/3 of the Co1–Co1 pairs at 6.86 Å and 2/3 at 6.88 Å", "energy_meV_per_magnetic_atom": -0.6}, {"order": "parallel spins (0.5 μB on only 1/3 of the Co)", "energy_meV_per_magnetic_atom": 0}]}, "structure": {"cell": {"a": 3.974, "c": 19.402}, "sites": [["Co", "3a", 0, 0, 0], ["Co", "6c", 0, 0, 0.263], ["Zn", "6c", 0, 0, 0.1339], ["Ge", "6c", 0, 0, 0.3885]], "relaxed_in": "r²SCAN", "starting_structure": "a calculated one from the Alexandria database"}, "ground_state": {"method": "r²SCAN", "program": "dft", "energy_above_hull_meV_per_atom": 73}, "notes_on_the_results": {"notes": ["By their coarse meshes of k-points, the list's energies can be several meV off.", "The magnetic order is undecided, since the lowest states are too close to rank with confidence. One of them has a net moment of 0.5 μB per formula unit, and the values are for another. Spins are opposed in 2/3 of the Co1–Co1 pairs at 3.97 Å. The spins form alternating (101) layers, 3.4 Å apart. DFT often gives a metal weak moments that the real one lacks, so this one's may not be real.", "This is the lowest state found from seven collinear starts. The list's distances and energies, per magnetic atom, are from rougher runs with fewer k-points, on the structure relaxed from parallel spins. With the two compared states relaxed and with the full k-points, this state lies 0.8 meV per magnetic atom below parallel spins. The list leaves out further states, from +3.7 up. The atoms that count as magnetic here are 1/3 of the Co."]}}